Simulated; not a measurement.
{"formula": "HfCoIr", "space_group": "Imma", "property": "Bader charges", "method": {"name": "r²SCAN, with Bader's analysis of the density", "program": "our DFT code", "known_error": "In our tests on over 100 crystals, our DFT code's and VASP's mean charges of an element differed by 0.01 e in the median, and by about 0.3 e at most, in perchlorates, where our DFT code's match a calculation with all the electrons."}, "notes": ["A Bader charge is not an oxidation state: in a salt it's usually smaller, and in an alloy it also counts how the atoms share the space.", "Our own script averages the atoms' charges, and gives any maximum of the density on a bond between two like atoms of a non-metal or metalloid to those atoms.", "Electrons between the atoms, as in an electride, count as an atom's unless the density has a maximum there.", "The values leave out spin–orbit coupling.", "The remaining notes are on the crystal's structure and ground state.", "r²SCAN puts the magnetic metals Cr, Fe and Co too low in energy beside many of their compounds, so one that has been made can seem unstable, most of all where that element is among its competing phases.", "r²SCAN can give a metal moments that are too large, or that the real one lacks, and can choose the wrong order."], "values": {"mean_charges_e": {"Hf": 1.65, "Co": -0.11, "Ir": -1.54}, "mean_basin_volumes_Å3": {"Hf": 13.3, "Co": 12.1, "Ir": 20.3}}, "structure": {"cell": {"a": 4.863, "b": 5.328, "c": 7.065}, "sites": [["Hf", "4e", 0, 0.25, 0.6181], ["Co", "4c", 0.25, 0.25, 0.25], ["Ir", "4a", 0, 0, 0]], "relaxed_in": "r²SCAN", "starting_structure": "a calculated one from the Alexandria database"}, "ground_state": {"method": "r²SCAN", "program": "our DFT code", "energy_above_hull_meV_per_atom": 89, "magnetic_order": "ferromagnetic"}, "run_times": {"this_property": ["Our DFT code, r²SCAN single point with Bader charges (6 atoms, 1,024 k-points, spin-polarised): 4.3 min on 4 vCPUs (Intel Xeon)."]}}